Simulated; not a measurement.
{"step": "CH3CH(CH3)OH* → CH3CH(CH3)O* + H*", "covered_by": "(EtCp)*, 3 in the cell, or 1.9 a nm²", "abbreviations": {"EtCp": "ethylcyclopentadienyl, C7H9"}, "face": "Rh(111)", "about": "Part of a network of reactions for the thermal atomic layer deposition of Rh on itself. The slab was cut from the crystal at rev-vdW-DF2's lattice (a = 3.811 Å), and is 6.6 Å thick, with its lowest 50% of atoms held. In rev-vdW-DF2's tests of this slab with Cl, CO and an adatom, a finer k-mesh than the energies' moved an energy of adsorption by up to 0.01 eV (0.6%), a wider cell (where the site was the same) by 0.04 eV (2.1%), and more held layers by 0.06 eV (3.0%), where the percentages are of those energies' mean size. The clean slab has no moment in rev-vdW-DF2, but r²SCAN+rVV10 has a magnetic state that is 3 meV an atom lower, which isn't used.", "method": "Plane-wave PAW DFT in our DFT code. rev-vdW-DF2 made the structures and vibrations, from starts that learned potentials proposed, and r²SCAN+rVV10, optB88-vdW and RPBE are single points on those structures. optB88-vdW is close kin to rev-vdW-DF2, so their agreement shows little. RPBE has no dispersion, so it binds large fragments too weakly, to the slab and to each other. A star marks what is adsorbed. Energies are electronic, with no zero-point energy unless they say so. PET-MAD ran with D3 dispersion. The slab is Rh100, with its lowest 50 atoms held, in a cell of 1.57 nm² by 25 Å, with a dipole correction. Its k-mesh is 2×2 shifted for structures and 3×3 for energies, which are extrapolated from a Gaussian smearing of 0.2 eV. Each energy had a search for lower electronic states. rev-vdW-DF2's also tested for a magnet, and the other methods have spin only where it found one. In a bond or a structure the slab's atoms are marked (s) and the layer's (l), and z is from the slab's highest atom under the layer alone. Atoms count as bonded within 1.22 times the sum of their covalent radii plus 0.1 Å, and hollows of different stacking aren't told apart. Wavenumbers are with the slab held still, so by the reduced mass the stretch of a bond to one of its atoms is too low, by up to about half where that atom is much the lighter. The layer is held still too, so the stretch of a heavy atom's bond to one of its light atoms can be several times too low. The layer's copies are spectators, and whatever the equation names is added to them. Every structure has that same count, which stay whole on the slab but are arranged anew, and its energy is taken against the layer alone, as its own search arranged it, which needn't be the lowest way. What is added can squeeze the spectators into the rest of a small cell, which can cost more than on a wide face at this coverage. Only a metal atom that is added, bare or in a complex, may bond to spectators, and not if one of its ligands is their like. Any other bond to one counts as another species, and so as another step. Whether such a layer would form, or last at a process's temperature, isn't tested here. Each reactant and product is at its lowest found, in a cell of its own with the whole layer.", "the_layer_alone_in_rev-vdW-DF2": {"copies_by_their_bonds": {"C to 1 Rh (×5)": 3}}, "search": "The learned potential PET-MAD began 18 scans and 40 guesses with the bonds half made, tried tops in 64 further arrangements of the spectators, and refined the lowest. DFT tried 3 of its lowest paths, and a lower one may exist. Moves between sites, of the spectators too, are taken to be faster than the step.", "known_errors": ["Against 15 barriers of small molecules on Ru, Rh, Ir and NiAl, derived from measurements (three are those of functionals that match molecular beams, one of them RPBE), the mean absolute error was 0.41 eV (46% of the mean size) in rev-vdW-DF2, 0.50 (55%) in r²SCAN+rVV10, 0.35 (39%) in optB88-vdW and 0.16 (18%) in RPBE. On average rev-vdW-DF2 put the 7 from the gas 0.56 eV (77%) too low, the 5 splittings on the surface 0.29 eV (31%) too low and the 3 recombinations 0.28 eV (22%) too high. In rev-vdW-DF2, 29 differences between them of over 0.2 eV (0.87 on average) were 58% off, and 86% had the right sign. So rev-vdW-DF2 missed our pass mark (0.2 eV and 25%, with differences under 50% off and 85% right in sign). RPBE met it. Trends between faces are barely tested. No measured case had a halogen, a precursor or a large ligand, or was on Mo or a silicide.", "That check is of clean faces. Among spectators only two values were checked, water's binding among O on Ru and CO's barrier to burning among O on Rh (with 0.44 of a layer, against the measured 0.5), and the mean absolute error was 0.18 eV (20% of the mean size) in rev-vdW-DF2, 0.33 (37%) in r²SCAN+rVV10, 0.18 (21%) in optB88-vdW and 0.27 (30%) in RPBE. These are too few for a pass.", "A lower arrangement may exist. A fragment that is no step's reactant has seldom had such a start.", "Of 161 random states and tops on covered faces, a search twice as long from another seed found one lower by over 0.1 eV for 29 (18%), by 1.12 eV at most, and only a higher one for 25. It found one for 1 of the 2 that had none.", "In 14 random cases with no spin in the narrower cells, VASP's r²SCAN+rVV10 gave the saddles' heights over their two ends within 0.008 eV of this program's on average (1.0% of their mean size), and 0.04 eV at worst."], "outcome": "The top is a saddle that was converged on DFT's forces, with a negative curvature along its mode. DFT relaxations from its two sides gave the structures before and after it. Those could stop at 0.05 eV/Å, so either may be a shelf and no true minimum.", "top_above_the_reactants_eV": {"covered": {"rev-vdW-DF2": 0.63, "r²SCAN+rVV10": 0.65, "optB88-vdW": 0.67, "RPBE": 0.82, "range": "0.19 eV, 27% of their mean size (0.04 eV without RPBE)"}, "clean": {"rev-vdW-DF2": 0.79, "r²SCAN+rVV10": 0.83, "optB88-vdW": 0.84, "RPBE": 0.97}}, "top_above_the_free_molecule_eV": {"covered": {"rev-vdW-DF2": -0.06, "r²SCAN+rVV10": -0.15, "optB88-vdW": -0.16, "RPBE": 0.88, "range": "1.04 eV, 333% of their mean size (0.10 eV without RPBE)", "signs": "differ, but only by RPBE's"}, "clean": {"rev-vdW-DF2": -0.03, "r²SCAN+rVV10": -0.2, "optB88-vdW": -0.06, "RPBE": 1.02}}, "rise_of_the_top_from_the_clean_face_eV": {"rev-vdW-DF2": -0.02, "r²SCAN+rVV10": 0.05, "optB88-vdW": -0.1, "RPBE": -0.14, "range": "0.19 eV, of values near zero (0.15 eV without RPBE)", "signs": "differ"}, "rates": {"about": "By transition-state theory, at kT/h over the highest in free energy of the top and the two sides, with no tunnelling, diffusion or count of equivalent paths. Where two fragments meet, a constant is per site, and is to be multiplied by both coverages. The adsorbate's atoms vibrate harmonically on a rigid slab, with imaginary modes and those under 50 cm⁻¹ raised to that, which understates the entropy of what is loosely bound. They leave out the layer's own vibrations and the entropy of its arrangements. The products apart have no energy here, so no rise to them is counted.", "°C": [200, 300, 400], "forward": {"rev-vdW-DF2_zero_point_change_to_the_top_eV": -0.22, "rev-vdW-DF2_prefactor_over_the_top_at_300_°C_per_s": "1.4e+12", "log10_rate_constant_per_s": {"rev-vdW-DF2": [7.7, 8.6, 9.1], "r²SCAN+rVV10": [7.5, 8.4, 9.0], "optB88-vdW": [7.3, 8.2, 8.8], "RPBE": [5.7, 6.8, 7.7], "range": [2.0, 1.8, 1.4], "range_without_RPBE": [0.4, 0.4, 0.3]}}, "from_the_gas": {"about": "Of an ideal gas that is trapped at every collision, and then either leaves or takes this step, on 15 sites a nm². It assumes a free way to where the path begins, which may be a ready hole in the layer, so the real chance may be orders of magnitude lower.", "collisions_per_site_and_s_at_10_Pa": [10000.0, 9500.0, 8700.0], "log10_chance_per_collision_if_the_way_in_is_free": {"rev-vdW-DF2": [-1.9, -2.2, -2.4], "r²SCAN+rVV10": [-1.0, -1.4, -1.7], "optB88-vdW": [-0.9, -1.3, -1.7], "RPBE": [-11.9, -10.5, -9.5], "range": [11.0, 9.2, 7.8], "range_without_RPBE": [1.0, 0.9, 0.7]}}}, "in_rev-vdW-DF2": {"apart": {"CH3CH(CH3)OH*": "no bond to the slab", "H*": "H to 3 Rh"}, "along_the_path": {"before": {"eV_against_the_top_on_the_structures_mesh": -0.63, "parting_O11–H12_Å": 0.99, "bonded": "no bond to the slab"}, "top": {"eV_against_the_top_on_the_structures_mesh": 0.0, "parting_O11–H12_Å": 1.51, "bonded": "O to 1 Rh; H to 1 Rh"}, "after": {"eV_against_the_top_on_the_structures_mesh": -0.58, "parting_O11–H12_Å": 3.31, "bonded": "O to 1 Rh; H to 3 Rh"}}, "at_the_top": {"bonds_to_the_slab_Å": {"O11–Rh(s)": [2.13], "H12–Rh(s)": [1.72]}, "own_bonds_Å": {"C1–C5": 1.52, "C5–C7": 1.53, "C5–O11": 1.42}, "bader_charge_e": -0.33, "bader_charges_e": {"C1": 0.01, "C5": 0.51, "C7": 0.02, "O11": -0.95}, "work_function_eV": {"the_layer_alone": 3.77, "with_it": 3.82}, "wavenumbers_cm-1": "595i 60 72 97 143 210 220 232 276 384 445 516 580 808 881 887 905 954 1091 1104 1136 1273 1283 1327 1345 1399 1414 1427 1440 2596 2834 2932 2944 2984 2998 3018", "to_the_nearest_spectators_Å": ["H10–H(l) 2.19", "O11–H(l) 2.56", "H3–H(l) 2.68"], "structure_Å": "C1 0.00 0.00 3.05; H2 0.56 0.70 3.69; H3 0.60 -0.19 2.14; H4 -0.11 -0.96 3.59; C5 -1.36 0.58 2.68; H6 -1.90 -0.18 2.05; C7 -2.21 0.87 3.92; H8 -2.38 -0.05 4.50; H9 -1.70 1.60 4.56; H10 -3.18 1.29 3.63; O11 -1.21 1.78 1.94; H12 -2.47 2.00 1.13; Rh(s) -0.83 1.66 -0.15; Rh(s) -3.52 1.70 -0.20; H(l) -4.87 1.82 2.33; H(l) 1.18 2.64 2.22; H(l) 1.90 -2.51 2.40"}}, "notes": ["CH3CH(CH3)OH* is bound differently on the clean face (O to 1 Rh), so the two faces' values are of unlike states.", "Some of the clean face's values are from a cell of another width."], "doubts": ["The barrier to getting through the layer from the gas has no estimate here, and may be what limits this step."], "run_times": ["a search for a fragment's layers with the learned potential PET-MAD (196 atoms): 5,414 s on 16 vCPUs (AMD EPYC).", "anneals by molecular dynamics, and relaxations with a learned potential, and not DFT (148 atoms): 151 s on one shared H100.", "relaxations with a learned potential, and not DFT (148 atoms): 2 s on one shared H100.", "rev-vdW-DF2 relaxation of a slab in our DFT code, 4 runs (148 atoms): 280 to 813 s each on 16 vCPUs (AMD EPYC).", "rev-vdW-DF2 single point on a slab in our DFT code, with a search for lower electronic states, 4 runs (148 to 160 atoms): 108 to 3,623 s each on 16 vCPUs (AMD EPYC, Intel Xeon).", "a search for a fragment's poses with the learned potential PET-MAD (112 atoms): 1,099 s on 16 vCPUs (AMD EPYC).", "a search for a step's saddles with the learned potential PET-MAD, 2 runs (112 to 160 atoms): 800 to 920 s each on 16 vCPUs (AMD EPYC, Intel Xeon).", "a search for a fragment's poses among spectators with the learned potential PET-MAD (160 atoms): 816 s on 16 vCPUs (Intel Xeon).", "rev-vdW-DF2 search for a saddle and its ends in our DFT code, with the learned potential PET-MAD choosing the steps (160 atoms): 2,267 s on 16 vCPUs (AMD EPYC).", "r²SCAN+rVV10 single point on a slab in our DFT code, with a search for lower electronic states, 2 runs (148 to 160 atoms): 426 to 562 s each on 16 vCPUs (AMD EPYC).", "optB88-vdW single point on a slab in our DFT code, with a search for lower electronic states, 2 runs (148 to 160 atoms): 128 to 185 s each on 16 vCPUs (AMD EPYC).", "RPBE single point on a slab in our DFT code, with a search for lower electronic states, 2 runs (148 to 160 atoms): 145 to 149 s each on 16 vCPUs (AMD EPYC).", "rev-vdW-DF2 force constants of an adsorbate by finite differences in our DFT code, 2 runs (160 atoms): 1,378 to 2,911 s each on 16 vCPUs (AMD EPYC, Intel Xeon)."]}